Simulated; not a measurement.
{"formula": "AgCrTiS4", "space_group": "I2_12_12_1", "property": "shifts of the vibrations at Γ with pressure", "method": {"name": "harmonic modes at Γ, from force constants by displacements in r²SCAN, in cells with 1% less and more volume, with the shape and atoms relaxed, in the same magnetic order", "program": "The DFT code, with our own scripts for the modes and their slopes", "known_error": "We haven't tested a magnet's slopes against measurement, but in 14 insulators without moments, half of 62 measured slopes, all under 10 cm⁻¹ per GPa, were met within 0.4."}, "notes": ["A Grüneisen parameter is −d ln ν/d ln V, and a slope is that times the frequency over the bulk modulus, both at zero pressure and 0 K.", "Under 50 cm⁻¹ neither a Grüneisen parameter nor a slope counts as a value, since a small error in the forces can change them much.", "In our tests, two codes' Grüneisen parameters differed by up to 0.15 for lines above 170 cm⁻¹, and mostly by up to 0.4 for those from 90 to 150, and none under 90 was compared. For a line near 90 cm⁻¹ that pressure softens fast, they were −5.9 and −4.4.", "Polar modes are taken at their transverse frequencies.", "The remaining notes are on the crystal's structure and ground state.", "r²SCAN can choose the wrong magnetic order, or give one to a crystal that really has none."], "caution": "Some of these results are doubtful; see the notes after them.", "values": {"highest_mode_slope_cm-1_per_GPa": 6.7, "highest_mode_gruneisen_parameter": 1.46, "least_gruneisen_parameter_of_modes_from_50_cm-1": -4.9, "modes": [{"frequency_cm-1": 35, "symmetry": "B3", "allowed_in": "Raman and infrared", "gruneisen_parameter": null, "slope_cm-1_per_GPa": null, "kinetic_energy_and_motion": "Ti 65%, Ag 26%"}, {"frequency_cm-1": 70, "symmetry": "A", "allowed_in": "Raman", "gruneisen_parameter": -4.9, "slope_cm-1_per_GPa": -4.0, "kinetic_energy_and_motion": "Ti 85%"}, {"frequency_cm-1": 73, "symmetry": "B2", "allowed_in": "Raman and infrared", "gruneisen_parameter": -1.8, "slope_cm-1_per_GPa": -1.5, "kinetic_energy_and_motion": "Ag 47%, S 33%, Cr 20%"}, {"frequency_cm-1": 82, "symmetry": "B3", "allowed_in": "Raman and infrared", "gruneisen_parameter": 1.5, "slope_cm-1_per_GPa": 1.5, "kinetic_energy_and_motion": "Ag 59%, Ti 19%, S 16%"}, {"frequency_cm-1": 87, "symmetry": "A", "allowed_in": "Raman", "gruneisen_parameter": 1.2, "slope_cm-1_per_GPa": 1.2, "kinetic_energy_and_motion": "Ag 88%"}, {"frequency_cm-1": 88, "symmetry": "B2", "allowed_in": "Raman and infrared", "gruneisen_parameter": 1.7, "slope_cm-1_per_GPa": 1.7, "kinetic_energy_and_motion": "Ag 93%"}, {"frequency_cm-1": 91, "symmetry": "B3", "allowed_in": "Raman and infrared", "gruneisen_parameter": 0.0, "slope_cm-1_per_GPa": 0.0, "kinetic_energy_and_motion": "Ag 38%, Ti 36%, S 16%"}, {"frequency_cm-1": 92, "symmetry": "B1", "allowed_in": "Raman and infrared", "gruneisen_parameter": 0.9, "slope_cm-1_per_GPa": 0.9, "kinetic_energy_and_motion": "Ag 55%, S 22%"}, {"frequency_cm-1": 112, "symmetry": "B2", "allowed_in": "Raman and infrared", "gruneisen_parameter": -0.6, "slope_cm-1_per_GPa": -0.8, "kinetic_energy_and_motion": "S 46%, Cr 39%"}, {"frequency_cm-1": 130, "symmetry": "B1", "allowed_in": "Raman and infrared", "gruneisen_parameter": 0.4, "slope_cm-1_per_GPa": 0.7, "kinetic_energy_and_motion": "Ti 56%, Cr 31%"}, {"frequency_cm-1": 131, "symmetry": "A", "allowed_in": "Raman", "gruneisen_parameter": -0.7, "slope_cm-1_per_GPa": -1.1, "kinetic_energy_and_motion": "S 53%, Cr 46%"}, {"frequency_cm-1": 139, "symmetry": "B3", "allowed_in": "Raman and infrared", "gruneisen_parameter": 2.6, "slope_cm-1_per_GPa": 4.2, "kinetic_energy_and_motion": "S 60%, Ag 21%, Ti 19%; stretches Ti–S"}, {"frequency_cm-1": 189, "symmetry": "B1", "allowed_in": "Raman and infrared", "gruneisen_parameter": 2.44, "slope_cm-1_per_GPa": 5.4, "kinetic_energy_and_motion": "S 54%, Ti 41%; stretches Ti–S"}, {"frequency_cm-1": 197, "symmetry": "B2", "allowed_in": "Raman and infrared", "gruneisen_parameter": 1.49, "slope_cm-1_per_GPa": 3.4, "kinetic_energy_and_motion": "S 35%, Ti 33%, Ag 18%"}, {"frequency_cm-1": 197, "symmetry": "B3", "allowed_in": "Raman and infrared", "gruneisen_parameter": 1.62, "slope_cm-1_per_GPa": 3.7, "kinetic_energy_and_motion": "S 42%, Ti 30%, Ag 16%"}, {"frequency_cm-1": 221, "symmetry": "B3", "allowed_in": "Raman and infrared", "gruneisen_parameter": 1.27, "slope_cm-1_per_GPa": 3.3, "kinetic_energy_and_motion": "S 98%; stretches Cr–S"}, {"frequency_cm-1": 231, "symmetry": "B2", "allowed_in": "Raman and infrared", "gruneisen_parameter": 1.27, "slope_cm-1_per_GPa": 3.4, "kinetic_energy_and_motion": "S 89%"}, {"frequency_cm-1": 231, "symmetry": "B1", "allowed_in": "Raman and infrared", "gruneisen_parameter": 1.3, "slope_cm-1_per_GPa": 3.5, "kinetic_energy_and_motion": "S 62%, Cr 23%"}, {"frequency_cm-1": 238, "symmetry": "B1", "allowed_in": "Raman and infrared", "gruneisen_parameter": 1.22, "slope_cm-1_per_GPa": 3.4, "kinetic_energy_and_motion": "S 75%, Cr 18%"}, {"frequency_cm-1": 238, "symmetry": "A", "allowed_in": "Raman", "gruneisen_parameter": 1.51, "slope_cm-1_per_GPa": 4.2, "kinetic_energy_and_motion": "S 92%"}, {"frequency_cm-1": 244, "symmetry": "B2", "allowed_in": "Raman and infrared", "gruneisen_parameter": 1.94, "slope_cm-1_per_GPa": 5.5, "kinetic_energy_and_motion": "S 51%, Cr 37%; stretches Cr–S"}, {"frequency_cm-1": 252, "symmetry": "B1", "allowed_in": "Raman and infrared", "gruneisen_parameter": 1.0, "slope_cm-1_per_GPa": 3.0, "kinetic_energy_and_motion": "S 76%"}, {"frequency_cm-1": 254, "symmetry": "B3", "allowed_in": "Raman and infrared", "gruneisen_parameter": 1.39, "slope_cm-1_per_GPa": 4.1, "kinetic_energy_and_motion": "S 63%, Cr 33%; stretches Ti–S and Cr–S"}, {"frequency_cm-1": 258, "symmetry": "A", "allowed_in": "Raman", "gruneisen_parameter": 1.21, "slope_cm-1_per_GPa": 3.6, "kinetic_energy_and_motion": "S 79%; stretches Ti–S"}, {"frequency_cm-1": 268, "symmetry": "B1", "allowed_in": "Raman and infrared", "gruneisen_parameter": 1.58, "slope_cm-1_per_GPa": 4.9, "kinetic_energy_and_motion": "S 83%; stretches Cr–S and Ti–S"}, {"frequency_cm-1": 272, "symmetry": "B1", "allowed_in": "Raman and infrared", "gruneisen_parameter": 0.89, "slope_cm-1_per_GPa": 2.8, "kinetic_energy_and_motion": "Cr 46%, S 40%; stretches Cr–S"}, {"frequency_cm-1": 273, "symmetry": "B3", "allowed_in": "Raman and infrared", "gruneisen_parameter": 1.11, "slope_cm-1_per_GPa": 3.6, "kinetic_energy_and_motion": "S 97%"}, {"frequency_cm-1": 274, "symmetry": "A", "allowed_in": "Raman", "gruneisen_parameter": 1.66, "slope_cm-1_per_GPa": 5.3, "kinetic_energy_and_motion": "S 78%, Cr 20%; stretches Cr–S"}, {"frequency_cm-1": 278, "symmetry": "B2", "allowed_in": "Raman and infrared", "gruneisen_parameter": 1.66, "slope_cm-1_per_GPa": 5.4, "kinetic_energy_and_motion": "S 58%, Cr 42%; stretches Cr–S"}, {"frequency_cm-1": 284, "symmetry": "A", "allowed_in": "Raman", "gruneisen_parameter": 1.32, "slope_cm-1_per_GPa": 4.4, "kinetic_energy_and_motion": "S 86%; stretches Cr–S"}, {"frequency_cm-1": 285, "symmetry": "B2", "allowed_in": "Raman and infrared", "gruneisen_parameter": 1.46, "slope_cm-1_per_GPa": 4.9, "kinetic_energy_and_motion": "S 87%; stretches Cr–S"}, {"frequency_cm-1": 329, "symmetry": "B3", "allowed_in": "Raman and infrared", "gruneisen_parameter": 1.72, "slope_cm-1_per_GPa": 6.6, "kinetic_energy_and_motion": "S 95%"}, {"frequency_cm-1": 334, "symmetry": "A", "allowed_in": "Raman", "gruneisen_parameter": 1.55, "slope_cm-1_per_GPa": 6.1, "kinetic_energy_and_motion": "S 97%"}, {"frequency_cm-1": 342, "symmetry": "B2", "allowed_in": "Raman and infrared", "gruneisen_parameter": 1.56, "slope_cm-1_per_GPa": 6.2, "kinetic_energy_and_motion": "S 89%"}, {"frequency_cm-1": 362, "symmetry": "B2", "allowed_in": "Raman and infrared", "gruneisen_parameter": 1.06, "slope_cm-1_per_GPa": 4.5, "kinetic_energy_and_motion": "S 68%, Ti 21%; stretches Ti–S"}, {"frequency_cm-1": 362, "symmetry": "B1", "allowed_in": "Raman and infrared", "gruneisen_parameter": 1.41, "slope_cm-1_per_GPa": 6.0, "kinetic_energy_and_motion": "S 61%, Cr 25%; stretches Cr–S and Ti–S"}, {"frequency_cm-1": 362, "symmetry": "B3", "allowed_in": "Raman and infrared", "gruneisen_parameter": 1.47, "slope_cm-1_per_GPa": 6.2, "kinetic_energy_and_motion": "S 67%, Cr 23%; stretches Cr–S"}, {"frequency_cm-1": 384, "symmetry": "A", "allowed_in": "Raman", "gruneisen_parameter": 1.4, "slope_cm-1_per_GPa": 6.3, "kinetic_energy_and_motion": "S 100%"}, {"frequency_cm-1": 391, "symmetry": "B1", "allowed_in": "Raman and infrared", "gruneisen_parameter": 1.46, "slope_cm-1_per_GPa": 6.7, "kinetic_energy_and_motion": "S 77%, Ti 18%; stretches Ti–S"}], "bulk_modulus_GPa": 85, "percent_change_of_axes_for_1_percent_of_volume": {"a": 0.34, "b": 0.3, "c": 0.36}}, "structure": {"cell": {"a": 7.219, "b": 7.321, "c": 10.19}, "sites": [["Ag", "4c", 0, 0.25, 0.1274], ["Cr", "4a", 0.4984, 0, 0.25], ["Ti", "4b", 0.25, 0.7665, 0], ["S", "8d", 0.0031, 0.4764, 0.5114], ["S", "8d", 0.2201, 0.2516, 0.7376]], "relaxed_in": "r²SCAN", "starting_structure": "a calculated one from the Materials Project"}, "ground_state": {"method": "r²SCAN", "program": "dft", "energy_above_hull_meV_per_atom": 4, "magnetic_order": "antiferromagnetic"}, "notes_on_the_results": {"notes": ["Those differ slightly, which adds to the error of any difference between the runs, and can by itself fail a check.", "A separate calculation of its harmonic spectrum, by frozen waves, found no imaginary mode at its own wavevectors.", "The remaining notes are on the crystal's structure and ground state.", "Calculated moments can open a gap as narrow as this crystal's in one that is really a metal, as r²SCAN's do in TaSe₂, though a real gap may also be wider."]}, "run_times": {"this_property": ["r²SCAN relaxation in a fixed cell, 8 runs (28 atoms, 72 k-points, spin-polarised): from 51 s (1 step) to 2.7 min (4 steps) on 16 vCPUs, summing to 14 min.", "r²SCAN finite-difference Γ-point phonons with their ground state (28 atoms, 72 k-points, spin-polarised): 65 min on 16 vCPUs (Intel Xeon).", "r²SCAN finite-difference Γ-point phonons with their ground state, 3 runs (28 atoms, 280 k-points, spin-polarised): 5.7 to 6.7 h each on 16 vCPUs (Intel Xeon), summing to 19 h.", "Together these used 322 vCPU-hours."]}}